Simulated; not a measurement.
{"material": "amorphous Si₁₃Ga₅Se₅₉Te₂₃", "family": "chalcogenide glasses", "design": {"Ge": 0, "As": 0, "Sb": 0, "Si": 13, "Ga": 5, "chalcogens": {"Se": 72, "Te": 28}}, "nominal_atomic_percent": {"Si": 13, "Ga": 5, "Se": 59.04, "Te": 22.96}, "method": "A learned potential (a NEP fitted to r²SCAN-D3) cooled 16 melts of about 400 atoms from 1400 K at 0.5 K/ps in LAMMPS. The melts were cooled under 0.1 GPa, which was then released. The densities and neighbours are the potential's, at 300 K, over the 16 that stayed amorphous. The mean coordination counts an atom's neighbours, which lie within 1.18 times the sum of the covalent radii. The neighbours are counted in the same way. The rest are means over small cells, which the potential quenched faster. r²SCAN-D3 in the DFT code relaxed the atoms without spin, in a cell whose volume the potential had set, and HSE06 was run on the result. A gap lies between a cell's highest filled and lowest empty levels at Γ. The gap without tail states leaves about four orbitals per hundred atoms out of each band. The formation energy is from the elements' crystals, with no correction. The quench is many orders of magnitude faster than any real melt's, and the glass has no hydrogen or pores, so a deposited film may be denser or lighter. This composition may crystallise or unmix when it is really melted. In tests r²SCAN-D3 lowered the potential's resting cells by 20 to 75 meV/atom, so the potential's structures are approximate.", "check_against_measurements": {"summary": "This method's density was compared with 44 bulk chalcogenide glasses. It was 5% low on average and 12% low at worst, and a change between any two was off by 4.4% (root mean square). Between like glasses of one series it did no better than keeping the volume of an atom constant. The error follows the composition, for a reason that is unchecked. Ge–As–Se glasses with at most 25% Ge and at least 60% Se were 6 to 10% too light and GeS₂ 12%, while selenides with 33 to 40% Ge were within 2%, glasses with Ga within about 3%, and tellurides 0 to 5% too light. The number density is the same quantity over the known mean mass, so it has the same errors. No deposited film was compared, and nor was any gap, formation energy or coordination number.", "properties": {"density": {"bar": "met", "least_change_taken_as_resolved": "13%"}, "number density": {"bar": "met", "least_change_taken_as_resolved": "13%"}}}, "density_g_per_cm3": {"mean": 4.24, "standard_error": 0.008}, "atoms_per_nm3": {"mean": 30.74, "standard_error": 0.06}, "mean_coordination": {"mean": 2.405, "standard_error": 0.004}, "formation_energy_ev_per_atom": {"mean": -0.18, "standard_error": 0.006}, "r2scan_gap_ev": {"mean": 0.49, "standard_error": 0.127}, "r2scan_gap_without_tail_states_ev": {"mean": 1.368, "standard_error": 0.029}, "hse06_gap_ev": {"mean": 0.717, "standard_error": 0.178}, "hse06_gap_without_tail_states_ev": {"mean": 1.834, "standard_error": 0.039}, "each_glass_density_g_per_cm3": [4.215, 4.298, 4.223, 4.175, 4.262, 4.293, 4.204, 4.242, 4.256, 4.21, 4.253, 4.23, 4.274, 4.249, 4.242, 4.212], "neighbours": {"Ga": {"Se": {"number": 3.875, "distance_angstrom": 2.429}, "Te": {"number": 0.125, "distance_angstrom": 2.661}}, "Si": {"Se": {"number": 3.954, "distance_angstrom": 2.291}, "Te": {"number": 0.046, "distance_angstrom": 2.533}}, "Se": {"Ga": {"number": 0.328, "distance_angstrom": 2.429}, "Si": {"number": 0.871, "distance_angstrom": 2.291}, "Se": {"number": 0.317, "distance_angstrom": 2.377}, "Te": {"number": 0.507, "distance_angstrom": 2.593}}, "Te": {"Ga": {"number": 0.027, "distance_angstrom": 2.661}, "Si": {"number": 0.026, "distance_angstrom": 2.533}, "Se": {"number": 1.303, "distance_angstrom": 2.593}, "Te": {"number": 0.781, "distance_angstrom": 2.828}}}, "small_cells": {"asked": 6, "relaxed": 6, "with_hse06": 6, "whose_relaxation_ended_early": 0, "with_crystalline_order": 0}, "run_times": ["a learned potential's quench at 0.5 K/ps in LAMMPS, 4 melts to a run, 4 runs (400 to 401 atoms): 6,462 to 7,007 s each on 4 vCPUs (AMD EPYC).", "a learned potential's quench of 6 small cells in LAMMPS (78 atoms): 236 s on 4 vCPUs (AMD EPYC).", "r²SCAN-D3 relaxation, 6 runs (78 to 80 atoms): 177 to 716 s each on 16 vCPUs (AMD EPYC, Intel Xeon).", "r²SCAN-D3 single point, 6 runs (78 to 80 atoms): 9 to 51 s each on 16 vCPUs (AMD EPYC, Intel Xeon).", "HSE06 single point, 6 runs (78 to 80 atoms): 25 to 68 s each on 16 vCPUs (AMD EPYC, Intel Xeon)."]}